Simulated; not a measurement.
{"material": "monolayer MoSSe (Se side down) on NiSi₂(111)", "family": "contacts to monolayer semiconductors", "design": {"channel": "Se-down-MoSSe", "contact": "NiSi2", "face": null}, "system": "monolayer MoSSe (Se side down) on NiSi₂(111)", "channel": "MoSSe (Se side down)", "contact": "NiSi₂", "contact_structure": "fluorite", "contact_face": "(111)", "method": "One unstrained sheet on a slab of the contact, relaxed in r²SCAN+rVV10 by our DFT code, with 0.1 eV of Gaussian smearing, from a structure that the learned potential PET-MAD had chosen and relaxed. The free sheet's HSE06 band edges, with spin–orbit shifts from r²SCAN in VASP, are placed by the electrostatic potential at the sheet's innermost atoms. The values are the cells' weighted mean.", "check_against_measurements": {"summary": "Against published spectra of 18 monolayers on clean conductors (such as those of Bruix et al.), hole barriers were 0.20 eV off (root mean square, and 0.64 at worst), and the change from one channel to another 0.13 eV off, while three monolayer transistors' electron barriers (Xing et al. and Liu et al.) were 0.16 to 0.63 eV under the calculated ones. The change from one contact to another is much less sure: in those spectra it was 0.23 eV off, no better than predicting no change (0.20), and in devices, mostly of thicker flakes that were calculated as one sheet, it was 0.34 eV off against 0.42, a gain that rests on one laboratory's series, with only 5 of 14 large calculated changes measured at half their size or more. One more measured contact gave no result, as its relaxation didn't settle. A later comparison, with one spectrum each of MoSSe, WSSe, PtTe₂, phosphorene, arsenene and PbI₂ (such as that of Sakano et al.), was worse: their hole barriers were 0.38 eV off (0.73 for phosphorene), and a change of channel 0.41 eV, against 0.73 for predicting none. Beyond those, only the dichalcogenides of Mo and W, PtSe₂, InSe and GaSe were compared. The other properties, the metallic compounds and most of the other contacts weren't.", "properties": {"electron barrier": {"bar": "missed, with an error of 0.23 eV in a change of contact in spectra, against 0.20 for predicting no change, though it met the bar in devices and, over all the spectra, for a change of channel", "least_change_taken_as_resolved": "0.45 eV"}, "hole barrier": {"bar": "missed, with an error of 0.23 eV in a change of contact in spectra, against 0.20 for predicting no change, though it met the bar in devices and, over all the spectra, for a change of channel", "least_change_taken_as_resolved": "0.45 eV"}}, "failed": {"a barrier's change between two contacts, against spectra": "an error in a change of 0.23 eV, against a bar of 0.40 and 0.20 for predicting no change, though it beat that against devices"}}, "limits": "This is an ideal, clean and static contact to an undoped sheet, unlike a metal that is evaporated straight onto one. The free sheet's edges are moved rigidly, which leaves out the contact's screening of the gap and the mixing of their states. Barriers read from transistors can be far lower. Only pure Fe, Co and Ni have spin, and no charge density wave is looked for, though a contact's free top layer can relax into one. The sheet can shift one thin slab's work function by up to about 0.3 eV.", "notes": ["its edges are moved with the potential at its middle, so once carriers enter a band that lies on one side, the barriers can be off by about 0.3 eV"], "definitions": "The electron barrier is the sheet's conduction edge less the Fermi level, and the hole barrier the Fermi level less its valence edge. The spacing is between the two facing planes of atoms. The work of separation parts the two without letting either relax.", "free_sheet": {"structure": "Janus 2H", "lattice_A": [3.237, 3.237], "ionisation_energy_eV": 5.588, "electron_affinity_eV": 3.641}, "values": {"electron_barrier_eV": 0.835, "hole_barrier_eV": 1.113, "work_function_of_slab_underside_eV": 4.56, "vacuum_level_change_on_adding_sheet_eV": 0.655, "rigid_work_of_separation_J_per_m2": 0.381, "spacing_between_outer_planes_A": 3.148}, "cells": [{"contact_thickness": "9 planes", "contact_strains": [-0.0167, -0.0167], "area_A2": 36.29, "weight": 0.5, "values": {"electron_barrier_eV": 0.833, "hole_barrier_eV": 1.114, "work_function_of_slab_underside_eV": 4.547, "vacuum_level_change_on_adding_sheet_eV": 0.667, "rigid_work_of_separation_J_per_m2": 0.384, "spacing_between_outer_planes_A": 3.142}, "largest_force_eV_per_A": 0.013, "structure_from_learned_potential": {"cell_A": [[6.473, 0.0, 0.0], [-3.237, 5.606, 0.0], [0.0, 0.0, 28.293]], "symbols": ["Mo", "S", "Se", "Mo", "S", "Se", "Mo", "S", "Se", "Mo", "S", "Se", "Si", "Si", "Si", "Ni", "Ni", "Ni", "Si", "Si", "Si", "Si", "Si", "Si", "Ni", "Ni", "Ni", "Si", "Si", "Si", "Si", "Si", "Si", "Ni", "Ni", "Ni", "Si", "Si", "Si"], "positions_A": [[-0.237, 0.7, 19.761], [-0.234, 2.571, 21.29], [-0.227, 2.572, 18.076], [-1.851, 3.505, 19.756], [-1.854, 5.373, 21.291], [-1.856, 5.375, 18.08], [3.002, 0.702, 19.758], [3.001, 2.573, 21.289], [3.005, 2.569, 18.074], [1.383, 3.509, 19.757], [1.381, 5.374, 21.293], [1.383, 5.377, 18.073], [0.004, -0.001, 14.808], [3.245, 1.867, 14.791], [0.009, 3.739, 14.805], [2.164, 3.734, 14.014], [-1.07, 5.605, 14.016], [-1.075, 1.865, 14.014], [1.082, 1.866, 13.27], [-2.152, 3.738, 13.27], [1.086, 5.602, 13.264], [2.158, 3.737, 11.709], [2.158, 0.0, 11.709], [-1.079, 1.869, 11.709], [1.079, 1.869, 10.907], [-2.158, 3.737, 10.907], [1.079, 5.606, 10.907], [0.0, 0.0, 10.094], [3.237, 1.869, 10.094], [0.0, 3.737, 10.094], [1.079, 1.869, 8.54], [4.316, 3.737, 8.54], [4.316, 0.0, 8.54], [0.0, 0.0, 7.783], [3.237, 1.869, 7.783], [0.0, 3.737, 7.783], [2.158, 3.737, 7.0], [2.158, 0.0, 7.0], [-1.079, 1.869, 7.0]]}, "structure_after_dft": {"cell_A": [[6.473, 0.0, 0.0], [-3.237, 5.606, 0.0], [0.0, 0.0, 28.293]], "symbols": ["Mo", "S", "Se", "Mo", "S", "Se", "Mo", "S", "Se", "Mo", "S", "Se", "Si", "Si", "Si", "Ni", "Ni", "Ni", "Si", "Si", "Si", "Si", "Si", "Si", "Ni", "Ni", "Ni", "Si", "Si", "Si", "Si", "Si", "Si", "Ni", "Ni", "Ni", "Si", "Si", "Si"], "positions_A": [[-0.224, 0.69, 19.636], [-0.219, 2.562, 21.156], [-0.216, 2.559, 17.94], [-1.837, 3.494, 19.633], [-1.84, 5.361, 21.157], [-1.845, 5.363, 17.943], [3.014, 0.693, 19.633], [3.015, 2.563, 21.153], [3.017, 2.558, 17.939], [1.396, 3.499, 19.63], [1.393, 5.364, 21.157], [1.394, 5.369, 17.931], [-0.006, 0.002, 14.799], [3.237, 1.872, 14.794], [0.003, 3.74, 14.795], [2.156, 3.737, 14.043], [-1.076, 5.611, 14.048], [-1.083, 1.871, 14.045], [1.076, 1.869, 13.317], [-2.158, 3.742, 13.319], [1.08, 5.607, 13.309], [2.158, 3.737, 11.769], [2.158, 0.0, 11.769], [-1.079, 1.869, 11.769], [1.079, 1.869, 10.95], [-2.158, 3.737, 10.95], [1.079, 5.606, 10.95], [0.0, 0.0, 10.145], [3.237, 1.869, 10.145], [0.0, 3.737, 10.145], [1.079, 1.869, 8.598], [4.316, 3.737, 8.598], [4.316, 0.0, 8.598], [0.0, 0.0, 7.858], [3.237, 1.869, 7.858], [0.0, 3.737, 7.858], [2.158, 3.737, 7.132], [2.158, 0.0, 7.132], [-1.079, 1.869, 7.132]]}}, {"contact_thickness": "12 planes", "contact_strains": [-0.0167, -0.0167], "area_A2": 36.29, "weight": 0.5, "values": {"electron_barrier_eV": 0.836, "hole_barrier_eV": 1.112, "work_function_of_slab_underside_eV": 4.573, "vacuum_level_change_on_adding_sheet_eV": 0.643, "rigid_work_of_separation_J_per_m2": 0.378, "spacing_between_outer_planes_A": 3.153}, "largest_force_eV_per_A": 0.018, "structure_from_learned_potential": {"cell_A": [[6.473, 0.0, 0.0], [-3.237, 5.606, 0.0], [0.0, 0.0, 31.442]], "symbols": ["Mo", "S", "Se", "Mo", "S", "Se", "Mo", "S", "Se", "Mo", "S", "Se", "Si", "Si", "Si", "Ni", "Ni", "Ni", "Si", "Si", "Si", "Si", "Si", "Si", "Ni", "Ni", "Ni", "Si", "Si", "Si", "Si", "Si", "Si", "Ni", "Ni", "Ni", "Si", "Si", "Si", "Si", "Si", "Si", "Ni", "Ni", "Ni", "Si", "Si", "Si"], "positions_A": [[-0.241, 0.702, 22.91], [-0.239, 2.572, 24.439], [-0.232, 2.574, 21.226], [-1.855, 3.507, 22.906], [-1.858, 5.374, 24.44], [-1.86, 5.376, 21.229], [2.998, 0.703, 22.908], [2.996, 2.575, 24.438], [3.0, 2.57, 21.224], [1.379, 3.51, 22.907], [1.376, 5.376, 24.442], [1.378, 5.378, 21.223], [0.003, -0.002, 17.95], [3.244, 1.866, 17.933], [0.008, 3.739, 17.947], [2.163, 3.734, 17.15], [-1.071, 5.604, 17.152], [-1.076, 1.865, 17.15], [1.081, 1.866, 16.41], [-2.153, 3.738, 16.41], [1.085, 5.601, 16.404], [2.158, 3.737, 14.855], [2.158, 0.0, 14.855], [-1.079, 1.869, 14.855], [1.079, 1.869, 14.034], [-2.158, 3.737, 14.034], [1.079, 5.606, 14.034], [0.0, 0.0, 13.245], [3.237, 1.869, 13.245], [0.0, 3.737, 13.245], [1.079, 1.869, 11.706], [4.316, 3.737, 11.706], [4.316, 0.0, 11.706], [0.0, 0.0, 10.92], [3.237, 1.869, 10.92], [0.0, 3.737, 10.92], [2.158, 3.737, 10.091], [2.158, 0.0, 10.091], [-1.079, 1.869, 10.091], [6.473, 0.0, 8.542], [3.237, 1.869, 8.542], [0.0, 3.737, 8.542], [2.158, 3.737, 7.789], [2.158, 0.0, 7.789], [-1.079, 1.869, 7.789], [1.079, 1.869, 7.0], [4.316, 3.737, 7.0], [4.316, 0.0, 7.0]]}, "structure_after_dft": {"cell_A": [[6.473, 0.0, 0.0], [-3.237, 5.606, 0.0], [0.0, 0.0, 31.442]], "symbols": ["Mo", "S", "Se", "Mo", "S", "Se", "Mo", "S", "Se", "Mo", "S", "Se", "Si", "Si", "Si", "Ni", "Ni", "Ni", "Si", "Si", "Si", "Si", "Si", "Si", "Ni", "Ni", "Ni", "Si", "Si", "Si", "Si", "Si", "Si", "Ni", "Ni", "Ni", "Si", "Si", "Si", "Si", "Si", "Si", "Ni", "Ni", "Ni", "Si", "Si", "Si"], "positions_A": [[-0.225, 0.683, 22.776], [-0.22, 2.555, 24.295], [-0.217, 2.552, 21.08], [-1.838, 3.487, 22.773], [-1.841, 5.355, 24.297], [-1.845, 5.356, 21.083], [3.013, 0.687, 22.773], [3.014, 2.557, 24.293], [3.016, 2.553, 21.079], [1.396, 3.493, 22.77], [1.392, 5.358, 24.297], [1.393, 5.363, 21.071], [-0.006, 0.003, 17.931], [3.237, 1.873, 17.921], [0.004, 3.742, 17.924], [2.156, 3.738, 17.173], [-1.076, 5.612, 17.178], [-1.083, 1.873, 17.175], [1.075, 1.87, 16.455], [-2.158, 3.745, 16.458], [1.082, 5.607, 16.447], [2.158, 3.737, 14.905], [2.158, 0.0, 14.905], [-1.079, 1.869, 14.905], [1.079, 1.869, 14.079], [-2.158, 3.737, 14.079], [1.079, 5.606, 14.079], [0.0, 0.0, 13.273], [3.237, 1.869, 13.273], [0.0, 3.737, 13.273], [1.079, 1.869, 11.762], [4.316, 3.737, 11.762], [4.316, 0.0, 11.762], [0.0, 0.0, 10.949], [3.237, 1.869, 10.949], [0.0, 3.737, 10.949], [2.158, 3.737, 10.132], [2.158, 0.0, 10.132], [-1.079, 1.869, 10.132], [6.473, 0.0, 8.584], [3.237, 1.869, 8.584], [0.0, 3.737, 8.584], [2.158, 3.737, 7.856], [2.158, 0.0, 7.856], [-1.079, 1.869, 7.856], [1.079, 1.869, 7.124], [4.316, 3.737, 7.124], [4.316, 0.0, 7.124]]}}], "notes_on_the_results": {"notes": ["the sheet is polar, so its ionisation energy and affinity are those of the side that faces the contact; on the free sheet's far side the vacuum level differs from that side's by +0.74 eV, in r²SCAN"]}, "run_times": ["starting structure from the learned potential PET-MAD, 2 runs (39 to 48 atoms): 24 to 28 s each on 16 vCPUs (AMD EPYC).", "r²SCAN+rVV10 relaxation in our DFT code, 2 runs (39 to 48 atoms): 191 to 219 s each on 16 vCPUs (AMD EPYC).", "r²SCAN+rVV10 single point in our DFT code, 2 runs (39 to 48 atoms): 87 to 154 s each on 16 vCPUs (AMD EPYC).", "r²SCAN+rVV10 single points on the whole and its two parts in our DFT code, 2 runs (39 to 48 atoms): 60 to 81 s each on 16 vCPUs (AMD EPYC)."]}